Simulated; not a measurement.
{"formula": "CsRbAuH3", "space_group": "P6_3/mmc", "property": "spin–orbit splittings at the band edges", "method": {"name": "r²SCAN with spin–orbit coupling", "program": "dft", "known_error": "In our tests on 11 semiconductors with no atom heavier than tellurium, r²SCAN's split-off energies were typically 5% under the measured ones (in Carrier and Wei, arXiv:cond-mat/0403409), while its gaps are usually too narrow, and its spin splittings have had only one test against measurement (Sakano et al., arXiv:1205.3005)."}, "notes": ["The bands, and so the gap, were made self-consistent with spin–orbit coupling, with no atom moved.", "The crystal has an inversion, which with time reversal keeps every level twofold, so no band's spins are split.", "Coordinates of k are in the reciprocal axes of the conventional cell.", "The remaining notes are on the crystal's structure and ground state.", "The gap in r²SCAN is typically 20 to 30% too narrow, by our tests."], "values": {"r²SCAN_gap_without_the_coupling_eV": 2.39, "r²SCAN_gap_with_the_coupling_eV": 2.36, "valence_top_at": "K", "conduction_bottom_at": "near k = (0, 0, 0.37)", "valence_spin_splitting_meV": 0, "valence_spin_splitting_coefficient_α_eV_Å": 0, "conduction_spin_splitting_meV": 0, "conduction_spin_splitting_coefficient_α_eV_Å": 0}, "structure": {"cell": {"a": 6.742, "c": 7.355}, "sites": [["Cs", "2c", "1/3", "2/3", 0.25], ["Rb", "2a", 0, 0, 0], ["Au", "2d", "1/3", "2/3", 0.75], ["H", "6h", 0.814, 0.628, 0.25]], "relaxed_in": "r²SCAN", "starting_structure": "a calculated one from the Alexandria database"}, "ground_state": {"method": "r²SCAN", "program": "dft", "energy_above_hull_meV_per_atom": 42, "magnetic_order": "none"}, "notes_on_the_results": {"notes": ["Without the coupling, neither edge is a threefold level that lies clear of the other bands, so no split-off energy is given."]}, "run_times": {"this_property": ["r²SCAN+SOC single point with band energies (12 atoms, 48 k-points, with a search for the band edges over many further k-points): 5 s on 16 vCPUs (AMD EPYC)."]}}